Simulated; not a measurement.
{"formula": "Hf2Ru3Sb2", "space_group": "R3m", "property": "surface energy and band edges", "of": {"face": "(0 1 -1 5)", "terminations": ["Hf, with Ru at 0.27 Å and Sb at 0.75 Å beneath it as cut", "Sb, with Ru at 0.27 Å and Hf at 0.73 Å beneath it as cut"]}, "method": {"name": "r²SCAN on a slab, with HSE06 for the band edges that are marked so", "program": "dft", "known_error": "In our tests on ten faces, ionisation energies were on average 0.4 eV off in HSE06 and 0.8 in r²SCAN, and up to 1.1 and 1.7 too low (MgO), and seven faces' affinities 0.3 and 0.4 eV off on average, and up to 0.9 and 1.2; the surface energy is untested."}, "notes": ["The band edges given are the crystal's own.", "The surface stress is rough: in our test on one face of a metal, it went from 0.8 to 1.9 N/m with the mesh and the thickness.", "The slab's two sides differ, so its energy and stress are their means, and any pair of numbers is in the order of the terminations.", "The slab is bare and stoichiometric. A learned potential (PET-OMat) chose its cut and starting positions, from which r²SCAN relaxed it, with its middle held. A reconstruction may have been missed.", "The values leave out spin–orbit coupling."], "caution": "Some of these results are doubtful; see the notes after them.", "values": {"mean_surface_energy_J_per_m2": 1.92, "ionisation_energy_eV": [3.47, 4.08], "electron_affinity_eV": [2.75, 3.37], "ionisation_energy_hse06_eV": [3.47, 4.04], "electron_affinity_hse06_eV": [2.38, 2.95], "work_function_eV": [3.63, 4.24], "mean_tensile_surface_stress_averaged_over_directions_N_per_m": 1.7, "outer_atoms_move_out_from_slab_middle_A": [{"Hf": -0.21}, {"Sb": -0.15}]}, "structure": {"cell": {"a": 4.481, "c": 21.853}, "sites": [["Hf", "3a", 0, 0, 0], ["Hf", "3a", 0, 0, 0.4928], ["Ru", "3a", 0, 0, 0.1245], ["Ru", "3a", 0, 0, 0.6189], ["Ru", "3a", 0, 0, 0.8731], ["Sb", "3a", 0, 0, 0.2517], ["Sb", "3a", 0, 0, 0.7433]], "relaxed_in": "r²SCAN", "starting_structure": "a calculated one from the Open Quantum Materials Database", "slab": {"atoms": 42, "thickness_A": 17.4, "surface_cell": {"a": 4.48, "b": 10.0, "gamma": 77.0}}}, "ground_state": {"method": "r²SCAN", "program": "dft", "energy_above_hull_meV_per_atom": 0, "magnetic_order": "none"}, "notes_on_the_results": {"notes": ["The slab has no gap, because its faces have states of their own or charge passes between them. Moments or a larger reconstruction could open a gap and lower the energy.", "In the slab's middle the Fermi level lies 0.2 eV under the crystal's gap. In a thick crystal, charge would pass between the face and the inside and bend the bands, so the ionisation energy and the affinity may be too low by about as much.", "The band edges in HSE06 rest on its gap for the crystal, of 1.09 eV. In our tests on eight semiconductors of Ru or Ir, HSE06's gaps were 0.3 eV wider than measured on average, and r²SCAN's were the nearer in six.", "HSE06 was run on a mesh that is coarse for a slab with no gap, so its band edges are less sure.", "The cut breaks 16.0 Hf–Sb (3.08 to 3.28 Å), 11.5 Hf–Ru (2.70 to 2.79 Å) and 11.5 Ru–Sb (2.69 to 2.84 Å) bonds per nm², besides 9.2 Ru–Ru (3.11 to 3.15 Å) contacts, for the two new faces together.", "Another cut of this face gives 2.07 J/m², as the mean of its two sides.", "The remaining notes are on the crystal's structure and ground state.", "Without spin–orbit coupling, a narrow gap in r²SCAN of a compound of Sb, Te, Hg or Tl can be too wide as well as too narrow."]}, "run_times": {"this_property": ["The learned potential PET-OMat, first guess at the structure, which DFT may not use (7 atoms): 12 s on 4 vCPUs (AMD EPYC).", "The learned potential PET-OMat, screening and relaxations of candidate slabs, 4 runs (at most 128 atoms): from 38 s (1 face) to 2.0 min (14 faces) on 16 vCPUs, summing to 4.8 min.", "r²SCAN single point, 11 runs: from 17 s (7 atoms, 245 k-points) to 2.9 min (7 atoms, 1,794 k-points) on 4 vCPUs, summing to 14 min.", "r²SCAN single point, 26 runs: from 18 s (28 atoms, 15 k-points, cell with vacuum) to 5.3 min (42 atoms, 78 k-points, cell with vacuum) on 16 vCPUs, summing to 56 min.", "r²SCAN relaxation in a fixed cell, 15 runs (cell with vacuum): from 23 s (28 atoms, 15 k-points, 6 steps) to 6.8 min (84 atoms, 25 k-points, 5 steps) on 16 vCPUs, summing to 37 min.", "HSE06 single point with band energies (7 atoms, 108 k-points, bands at 5 k-points): 21 s on 16 vCPUs (AMD EPYC).", "r²SCAN single point with band energies, 2 runs (7 atoms, bands at 1 k-point): 7 s (108 k-points) and 10 s (196 k-points) on 4 vCPUs (AMD EPYC).", "HSE06 single point, 5 runs (cell with vacuum): from 2.4 min (28 atoms, 15 k-points) to 9.1 min (56 atoms, 9 k-points) on 16 vCPUs, summing to 21 min.", "Together these used 33 vCPU-hours.", "These runs were for 6 cuts of its faces together."]}}